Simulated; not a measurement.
{"formula": "Mg6PdO8", "space_group": "Fm-3m", "property": "Seebeck coefficient against doping and temperature", "of": {"carriers": "holes"}, "method": {"name": "Boltzmann equation at a constant relaxation time, on HSE06's bands with spin–orbit coupling", "program": "The DFT code and BoltzTraP2 26.3.1", "known_error": "In our only tests with gaps over 1 eV in r²SCAN, on three oxides and TiCoSb, whose gaps reach 2.2 eV, it fell short of all 14 measured coefficients, typically by a third. Our tests had bands that were fitted to HSE06's levels at fewer k-points."}, "notes": ["Each mass is that of one parabolic band with as many holes and the same conductivity or Seebeck coefficient.", "While one sign of carrier conducts, the coefficient depends on how the relaxation time changes with energy, and not on its length. The second set of values has scattering in proportion to the density of states, which in doped crystals missed measurements by more, nearly always falling short, and sometimes had the wrong sign.", "Doping only moves the Fermi level in the static crystal's bands, which is crude at 10²¹ per cm³. Phonon drag and polarons are left out, and whether the crystal can be so doped or so heated isn't calculated.", "The remaining notes are on the crystal's structure and ground state.", "In our tests on compounds of Rh, Ir, Pd, Pt or Au with oxygen or a halogen, the gap in r²SCAN was typically 30 to 50% narrower than HSE06's, which may itself be too wide."], "caution": "Some of these results are doubtful; see the notes after them.", "structure": {"cell": {"a": 8.429}, "sites": [["Mg", "24d", 0, 0.25, 0.25], ["Pd", "4a", 0, 0, 0], ["O", "8c", 0.25, 0.25, 0.25], ["O", "24e", 0.2377, 0, 0]], "relaxed_in": "r²SCAN", "starting_structure": "a guess, made by putting other elements into another crystal's structure, and relaxing or resizing it with learned potentials"}, "values": {"net_doping_per_cm3": [1e+18, 1e+19, 1e+20, 1e+21], "seebeck_coefficient_microvolt_per_K": {"300 K": [809, 610, 412, 216], "600 K": [905, 707, 509, 314], "900 K": [960, 762, 563, 367]}, "seebeck_coefficient_with_scattering_by_density_of_states_microvolt_per_K": {"300 K": [775, 576, 379, 188], "600 K": [904, 705, 507, 315], "900 K": [978, 780, 582, 386]}, "conductivity_over_relaxation_time_1e18_per_ohm_m_s": {"300 K": [0.0028, 0.028, 0.28, 2.5], "600 K": [0.0019, 0.019, 0.19, 1.8], "900 K": [0.0018, 0.018, 0.18, 1.8]}, "fermi_level_below_the_valence_band_top_eV": {"300 K": [-0.2, -0.14, -0.08, -0.01], "600 K": [-0.44, -0.32, -0.2, -0.08], "900 K": [-0.7, -0.52, -0.34, -0.16]}, "conductivity_mass_in_electron_masses": {"300 K": [10, 10, 10, 11], "600 K": [15, 15, 15, 16], "900 K": [16, 16, 16, 16]}, "seebeck_mass_in_electron_masses": {"300 K": [11, 11, 11, 11], "600 K": [12, 12, 12, 12], "900 K": [12, 12, 12, 12]}, "highest_power_factor_over_relaxation_time_1e10_W_per_m_K2_s": {"300 K": 12, "600 K": 18, "900 K": 24}, "doping_at_that_power_factor_per_cm3": {"300 K": 1e+21, "600 K": 1e+21, "900 K": 1e+21}, "seebeck_coefficient_at_that_power_factor_microvolt_per_K": {"300 K": 216, "600 K": 314, "900 K": 367}, "gap_of_these_bands_eV": 3.93}, "ground_state": {"method": "r²SCAN", "program": "dft", "energy_above_hull_meV_per_atom": 0, "magnetic_order": "none"}, "notes_on_the_results": {"notes": ["The holes are so heavy that they may hop rather than move in bands, which the calculation assumes.", "HSE06's levels were calculated at every k-point. A rough fit to them, from r²SCAN's bands, served only to choose the first of those k-points.", "The bands have a gap of 3.93 eV, against a gap of 2.51 eV in r²SCAN with spin–orbit coupling.", "Within 0.3 eV of their top, the valence bands have maxima at a point near k = (0.5, 0, 0) (6 valleys), at a point near k = (0.38, 0, 0) (6 valleys, 0.09 eV lower), at a point near k = (0.25, 0.25, 0.25) (8 valleys, 0.09 eV lower), at Γ (one valley, shared by 2 bands, 0.16 eV lower) and further off at other points. Here k is in the reciprocal axes of the conventional cell. Valleys with a barrier of under 15 meV between them count as one. Where two bands cross, the interpolation can make the crossing look like a valley.", "The sums count the calculated bands' states within 1.2 eV of the band edges, with BoltzTraP2's limit on the Fermi function's argument (fd._FD_XMAX) set to 60. For the second set, our script finds the mean squared velocity at each energy in bins of 0.005 meV, on up to eight randomly shifted k-meshes.", "BoltzTraP2 interpolated the bands from 58 k-points that symmetry leaves distinct, and misses further points near the edges by about 1 meV. As a check, the sums were repeated with those further points in the interpolation, with other random shifts. That changes the given tables of Seebeck coefficients and conductivities by 1% or less, with a coefficient's size taken as at least 86 μV/K and at most 500.", "The highest power factor is sought among the dopings of 10¹⁷ to 10²¹ per cm³ that give the coefficient the carriers' own sign, and leave the Fermi level within 0.5 eV of the gap. At 300, 600 and 900 K it is still rising at one of those limits."]}, "run_times": {"this_property": ["r²SCAN+SOC single point with band energies, 3 runs (15 atoms, 4×4×4 k-mesh): from 6 s (bands at 37 k-points) to 10 s (bands at 41 k-points) on 16 vCPUs (AMD EPYC), summing to 25 s.", "r²SCAN+SOC single point with band energies (15 atoms, 4×4×4 k-mesh, bands at 4 k-points): 11 s on 4 vCPUs (Intel Xeon).", "Gaussian-process model of a hybrid's correction to the bands, 4 runs: 1 to 2 s each on 4 vCPUs (AMD EPYC), summing to 5 s.", "HSE06+SOC single point with band energies, 3 runs (15 atoms, 3×3×3 k-mesh, light settings): from 46 s (bands at 12 k-points) to 89 s (bands at 18 k-points) on 16 vCPUs, summing to 3.1 min.", "HSE06+SOC single point with band energies, 2 runs (15 atoms, 3×3×3 k-mesh, light settings): 2.0 min (bands at 4 k-points) and 17 min (bands at 98 k-points) on 16 vCPUs (Intel Xeon).", "BoltzTraP2, band interpolation and Boltzmann transport, 2 runs (15 atoms, 11 bands): 26 s (58 irreducible k-points) and 27 s (94 irreducible k-points) on 4 vCPUs (AMD EPYC).", "BoltzTraP2, band interpolation and search for valleys (15 atoms, 11 bands, 58 irreducible k-points): 5 s on 4 vCPUs (AMD EPYC).", "Together these used 6.0 vCPU-hours."]}}